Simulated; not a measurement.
{"formula": "Pb2OClF", "space_group": "Cmme", "property": "phonon spectrum", "method": {"name": "harmonic phonons by finite displacements in r²SCAN", "program": "The DFT code for the forces and phonopy 4.13 for the interpolation, with our own scripts for the force constants and sums", "known_error": "In our tests of r²SCAN on insulators without moments, the highest optical frequency at Γ, without any longitudinal shift, was typically 1.3% from the measured one (91 crystals) and the entropy at 298 K 1.2% (62), with nine in ten within about 6 and 4%, but one soft polar mode was 30% too low."}, "notes": ["The force constants are from frozen waves at 6 distinct wavevectors, on a superlattice that is at least 11 Å across.", "The LO–TO splitting is from Born charges and ε∞ found by perturbation theory with r²SCAN.", "The optical frequencies at Γ are without the shift of the longitudinal modes.", "The sums over the modes are given whether or not the crystal survives to each temperature, and leave out anharmonicity and thermal expansion.", "An instability between the calculated wavevectors could be missed, as could a weak one to a uniform strain.", "The Debye temperature is that of a Debye spectrum with the same mean frequency, and can lie far from the usual one, which rests on the sound waves.", "The dispersion's lines are in the reciprocal axes of the conventional cell, and run from Γ up to the wave that doubles the primitive cell. A point with * is interpolated, which is least sure for the lowest branches, and can make a real mode imaginary. At ζ = 0 the longitudinal modes have their shift for that direction.", "Wavevectors q are in the reciprocal axes of the conventional cell. After ≡ comes the shortest equivalent one.", "The vibrations are calculated without spin–orbit coupling, which can shift them with such heavy atoms.", "The remaining notes are on the crystal's structure and ground state.", "The gap in r²SCAN is typically 20 to 30% too narrow, by our tests.", "With spin–orbit coupling a gap in r²SCAN is usually too narrow, so it needn't be nearer the real one than the gap without."], "structure": {"cell": {"a": 5.757, "b": 12.635, "c": 5.784}, "sites": [["Pb", "8m", 0, 0.1025, 0.2204], ["O", "4a", 0.25, 0, 0], ["Cl", "4g", 0, 0.25, 0.7845], ["F", "4b", 0.25, 0, 0.5]], "relaxed_in": "r²SCAN", "starting_structure": "a measured one from the Crystallography Open Database"}, "values": {"has_imaginary_modes": false, "highest_frequency_cm-1": 472, "optical_frequencies_at_gamma_cm-1": [55, 64, 66, 67, 75, 82, 82, 91, 99, 101, 110, 112, 128, 128, 134, 145, 172, 174, 184, 190, 240, 287, 323, 335, 395, 417, 453], "highest_longitudinal_frequency_at_gamma_cm-1": 463, "frequencies_at_zone_boundary_cm-1": {"q = (1, 0, 0) ≡ (0, 1, 0)": [19, 20, 51, 60, 65, 66, 68, 74, 85, 93, 96, 104, 106, 112, 119, 129, 132, 134, 157, 169, 183, 184, 187, 246, 286, 321, 336, 395, 464, 470], "q = (0, 0, 1/2)": [24, 32, 35, 56, 64, 66, 74, 81, 82, 85, 88, 101, 103, 109, 113, 125, 130, 140, 144, 176, 202, 220, 235, 293, 300, 318, 322, 383, 433, 455], "q = (1, 0, 1/2) ≡ (0, 1, 1/2)": [30, 40, 53, 55, 62, 65, 82, 83, 85, 86, 89, 94, 104, 110, 113, 118, 120, 127, 138, 174, 215, 222, 242, 262, 292, 317, 323, 398, 413, 472], "q = (1/2, 1/2, 0)": [35, 35, 47, 47, 68, 68, 77, 77, 86, 86, 92, 92, 108, 108, 116, 116, 133, 133, 173, 173, 201, 201, 212, 212, 337, 337, 392, 392, 429, 429], "q = (1/2, 1/2, 1/2)": [47, 47, 53, 53, 56, 56, 63, 63, 79, 79, 103, 103, 113, 113, 119, 119, 135, 135, 200, 200, 206, 206, 235, 235, 337, 337, 385, 385, 412, 412]}, "dispersion_cm-1": {"(ζ, 0, 0)": {"ζ = 0": [0, 0, 0, 55, 64, 66, 67, 75, 82, 91, 99, 101, 110, 112, 113, 128, 128, 145, 165, 172, 174, 184, 190, 240, 323, 335, 395, 413, 417, 453], "ζ = 1/2*": [34, 34, 44, 51, 66, 68, 75, 80, 84, 89, 91, 92, 103, 110, 114, 119, 130, 136, 170, 177, 199, 204, 207, 215, 330, 344, 389, 406, 410, 439], "ζ = 1": [19, 20, 51, 60, 65, 66, 68, 74, 85, 93, 96, 104, 106, 112, 119, 129, 132, 134, 157, 169, 183, 184, 187, 246, 286, 321, 336, 395, 464, 470]}, "(0, ζ, 0)": {"ζ = 0": [0, 0, 0, 55, 64, 66, 67, 82, 82, 91, 99, 101, 110, 112, 128, 128, 134, 145, 147, 174, 174, 184, 190, 240, 287, 323, 335, 417, 453, 463], "ζ = 1/2*": [14, 14, 34, 57, 64, 67, 67, 81, 83, 86, 98, 105, 108, 114, 121, 129, 132, 138, 154, 172, 179, 184, 189, 243, 284, 322, 338, 405, 463, 463], "ζ = 1": [19, 20, 51, 60, 65, 66, 68, 74, 85, 93, 96, 104, 106, 112, 119, 129, 132, 134, 157, 169, 183, 184, 187, 246, 286, 321, 336, 395, 464, 470]}, "(0, 0, ζ)": {"ζ = 0": [0, 0, 0, 55, 64, 66, 67, 75, 82, 82, 91, 101, 110, 112, 128, 128, 131, 134, 145, 172, 174, 184, 240, 287, 301, 323, 335, 395, 436, 453], "ζ = 1/4*": [16, 18, 42, 48, 63, 66, 74, 77, 78, 81, 88, 102, 104, 112, 122, 126, 130, 138, 145, 175, 187, 202, 238, 290, 300, 321, 329, 389, 434, 454], "ζ = 1/2": [24, 32, 35, 56, 64, 66, 74, 81, 82, 85, 88, 101, 103, 109, 113, 125, 130, 140, 144, 176, 202, 220, 235, 293, 300, 318, 322, 383, 433, 455]}}, "density_of_states": {"bin_width_cm-1": 25, "percent_of_modes": [1, 8, 14, 15, 15, 7, 2, 7, 5, 4, 1, 1, 2, 5, 1, 4, 3, 2, 2]}, "mean_frequency_cm-1": 167, "mean_frequency_by_element_cm-1": {"Pb": 83, "O": 360, "Cl": 107, "F": 202}, "debye_temperature_of_the_mean_frequency_K": 320, "widest_gap_cm-1": 0, "zero_point_energy_meV_per_atom": 31.0, "vibrational_free_energy_meV_per_atom": {"50 K": 30, "100 K": 24, "200 K": 0, "298 K": -34, "600 K": -181, "1000 K": -436}, "vibrational_entropy_J_per_K_mol_atoms": {"50 K": 6.5, "100 K": 15.7, "200 K": 28.9, "298 K": 37.8, "600 K": 54.6, "1000 K": 67.2}, "isochoric_heat_capacity_J_per_K_mol_atoms": {"50 K": 9.9, "100 K": 16.4, "200 K": 21.4, "298 K": 23.1, "600 K": 24.5, "1000 K": 24.8}, "isochoric_specific_heat_at_298_K_J_per_g_K": 0.239, "mean_on_site_force_constant_N_per_m": {"Pb": 114, "O": 128, "Cl": 27, "F": 50}, "rms_displacement_along_one_axis_at_298_K_Å": {"Pb": 0.113, "O": 0.111, "Cl": 0.157, "F": 0.135}, "rms_displacement_along_one_axis_at_0_K_Å": {"Pb": 0.036, "O": 0.059, "Cl": 0.07, "F": 0.071}, "rms_displacement_by_axis_at_298_K_Å": {"Pb": {"a": 0.114, "b": 0.109, "c": 0.115}, "O": {"a": 0.103, "b": 0.116, "c": 0.113}, "Cl": {"a": 0.149, "b": 0.176, "c": 0.143}, "F": {"a": 0.135, "b": 0.149, "c": 0.119}}}, "ground_state": {"method": "r²SCAN", "program": "dft", "energy_above_hull_meV_per_atom": 0, "magnetic_order": "none"}, "notes_on_the_results": {"notes": ["The zone's boundary is listed only where a wave doubles the cell. The softest mode there has 95% of its kinetic energy on Pb, and moves the atoms mostly along a. Pb moves furthest.", "The spectrum has no gap wider than 6 cm⁻¹."]}, "run_times": {"this_property": ["r²SCAN single point, 11 runs (10 atoms, 128 k-points): 20 to 30 s each on 4 vCPUs (AMD EPYC), summing to 4.6 min.", "r²SCAN single point, 31 runs (20 atoms, 64 k-points): 16 to 23 s each on 16 vCPUs (AMD EPYC), summing to 9.8 min.", "r²SCAN DFPT permittivity and Born charges with their ground state (10 atoms, 48 k-points, further k-points of its own for the field's response): 12 s on 16 vCPUs (AMD EPYC).", "phonopy, phonon spectrum and thermal properties from given force constants (10 atoms): 2 s on 4 vCPUs (Intel Xeon).", "phonopy, phonon density of states from given force constants (10 atoms): 2 s on 4 vCPUs (Intel Xeon).", "phonopy, phonon dispersion from given force constants (10 atoms): 1 s on 4 vCPUs (Intel Xeon).", "Together these used 3.0 vCPU-hours."]}}